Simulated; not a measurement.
{"property": "core-level binding energies and their shifts (XPS)", "surface": "bare GaN(10-10)", "species": "C4F6 (hexafluorobutadiene), adsorbed whole. 2 of its C are each bonded to 1 N of the surface; 2 of its C are each bonded to 1 Ga of the surface.", "structure_from": "r²SCAN+rVV10 in our DFT code relaxed it, after a search with a learned potential. It's the lowest structure found in which the adsorbate stays whole, and its reactions, which may lead lower, weren't searched for. In that functional it lies at -3.56 eV from the clean slab and the free adsorbate.", "series": ["Core levels after adsorption of the fluorocarbons on bare GaN(10-10), changing the carbon frame", "Core levels after adsorption of C4F6 on the bare nonpolar faces of hexagonal semiconductors, changing the compound"], "slab": "The slab was cut from the bulk crystal, with 4 bilayers and a bare, relaxed back. The lowest 2 are held. Here its cell has 48 Ga, 48 N, 6 F and 4 C in all, on 0.99 nm², which makes 1.01 of the added species per nm².", "definition": "A binding energy is the energy that takes one electron out of that atom's core shell, with the other electrons relaxed and the nuclei held, as in the main line of an X-ray photoelectron spectrum (XPS). It counts from the clean face's vacuum level, with the substrate's own lines held where they are on the clean face, as spectra are aligned in practice. A measured spectrum counts from the sample's Fermi level, and so lies several eV lower, so it's the distances between the lines here, the substrate's included, that compare with one. A shift is this line less the other, so that a positive one is a higher binding energy. Its initial-state part is the change in the depth of the shell's Kohn–Sham level without a hole, and its final-state part is the rest, which is negative where the hole is better screened. Satellites, multiplets and vibrations are left out.", "method": "Plane-wave PAW DFT in VASP 6.6.1, in r²SCAN, HSE06 and PBEsol, all on that one structure, with a cutoff of 450 eV, real-space projectors, Gaussian smearing of 0.05 eV, the Γ point, and the Coulomb kernel cut off across the vacuum. The PAW files are Ga_d, N_GW, F and C. Each energy is the difference of two self-consistent total energies, with and without the hole (ΔSCF). The hole is spherical and has no spin, and the rest of the core is frozen. The runs have no spin. The electron leaves the slab. Our own classical correction turns the thin slab, with a hole in every cell, into a thick solid with one hole. It treats the hole as a charge in a layered dielectric (after Komsa and Pasquarello, Phys. Rev. Lett. 110, 095505, 2013), whose permittivity is the slab's own answer to a field in r²SCAN. With a hole the bands' fillings are held, with few or no empty bands, so VASP's warnings of too few bands and of their order are expected. The energy is minimised until a step gains under 3 meV, or for at most 16 steps (twice, if those still gain over 30), in PBEsol from the ground state's orbitals, and then in each other functional from the last one's. That aims at the state which grows out of the ground state, though where the hole pulls an empty level down, electrons can drift into it. Charges are Bader's, from critic2, and count the hole's own. They're only a rough guide to a shift, since a hole makes its atom's basin swell, and the border between two atoms of one element moves easily. So a species' gain of Bader electrons overstates what the hole draws from the slab, most of all where its atom is bonded to the surface. A bond here is a distance within about 0.4 Å of the sum of two covalent radii.", "scale": "The calculation gives only differences, so each functional is made to match one measured line of each element, which no shift depends on: C 1s at 290.84 eV in CH4 gas (as given by Wang and Chong, 2025); F 1s at 694.31 eV in HF gas (as given by Beach, 1985); Ga 2p3/2 at 1116.4 eV from the Fermi level in gallium (as given by the X-Ray Data Booklet), with HSE06 made to match r²SCAN on GaMe3 gas instead; N 1s at 405.52 eV in NH3 gas (as given by Jana and Herbert, 2023). ", "known_errors": "Our lab check was on OH, water and small molecules on oxides, half of them on TiO₂. r²SCAN missed 14 measured shifts between two lines of one element in one sample by 0.30 eV on average, or 11% of their mean size (HSE06 by 0.31 eV and PBEsol by 0.29 eV), and by 1.1 at most, and had the right sign in 14 of the 14 of 0.2 eV or more. It missed 4 distances between lines of unlike elements by 0.34 eV on average, or 0.16% (HSE06 by 0.26 eV and PBEsol by 0.53 eV), and by 0.5 at most. That met our own marks. It had no case like this one, with such a species on this sort of substrate, so these values' errors may be larger. The scale of Ga is set in a metallic crystal, and carries over to other materials less well. On such scales r²SCAN's binding energies of gases were off from measurements by -0.1 to +0.1 eV for Sn, -1.2 to -0.3 eV for Ti, -1.1 to -0.3 eV for Cr, +0.3 to +0.4 eV for Fe and +0.2 to +0.9 eV for Co (at most 0.3%), and no other element was tested. A distance between such a line and another element's has that error too, and shifts between like compounds should be surer. On the molecules by which we chose the PAW files, r²SCAN's shifts differed on average from those of all-electron PySCF, whose whole core relaxes, by 0.05 eV for C (1%; 10 molecules; 0.03 eV in the final-state part alone), 0.03 eV for F (3%; 8 molecules; 0.01 eV in the final-state part alone), 0.04 eV for Ga (2%; 4 molecules; 0.29 eV in the final-state part alone) and 0.04 eV for N (1%; 8 molecules; 0.02 eV in the final-state part alone). In tests on a few insulators and semiconductors, a line moved by 0.03 eV on average and 0.16 at most with the holes twice as far apart, at the same coverage (21 holes, in PBEsol); by 0.03 eV on average and 0.10 at most with a thicker slab (9 holes, in PBEsol); by 0.01 eV on average and 0.08 at most with a finer k-mesh (15 holes, in PBEsol); by 0.03 eV on average and 0.13 at most with a cutoff of 600 eV and exact projectors (9 holes, in r²SCAN). Between our thin slabs of one compound, the distance of the substrate's own lines from each other varies by up to about 0.4 eV (0.7 in SrTiO₃). No shift of a surface species from a free molecule was checked against measurements, and such a one also has the error of the face's vacuum level. The lines are for this coverage, and include the field of the species in the other cells. In three PBEsol tests outside metals, a quarter of the coverage moved a line by 0.14 to 0.37 eV, or 14 to 27% of the species' change to the vacuum level. A line also depends on its structure: bonds 0.02 Å shorter moved one molecule's Hf 4f by 0.22 eV.", "substrate": {"about": "Its own lines are of a hole on one atom near the clean slab's middle, which is only 5 Å under its outermost atoms, moved by their initial-state shifts to the mean of that element's atoms there.", "binding_energy_eV": {"Ga 2p3/2": {"r²SCAN": 1121.56, "HSE06": 1121.52, "PBEsol": 1121.49}, "N 1s": {"r²SCAN": 401.79, "HSE06": 401.79, "PBEsol": 402.08}}, "electronic_permittivity_in_the_slab's_middle_in_r²SCAN": 5.9, "change_of_the_vacuum_level_from_the_clean_face's_in_r²SCAN_eV": 1.24}, "lines": [{"line": "C 1s", "atom": "C1", "which_is": "C in C4F6, bonded to 2 F and C, and to N of the surface", "atoms_like_it_with_itself": 2, "bond_lengths_ang": {"F": [1.37, 1.39], "C": [1.55], "surface N": [1.43]}, "height_over_the_clean_face's_outermost_heavy_atom_ang": 1.4, "binding_energy_eV": {"r²SCAN": 294.49, "HSE06": 294.65, "PBEsol": 294.45}, "shifts": [{"from": "free C4F6's C bonded to 2 F and C", "eV": {"r²SCAN": -1.6, "HSE06": -1.61, "PBEsol": -1.52}, "initial-state_part_in_r²SCAN_eV": -0.18, "final-state_part_in_r²SCAN_eV": -1.42}], "in_r²SCAN": {"bader_charge_without_and_with_the_hole_e": [1.5, 0.48], "species'_gain_of_bader_electrons_with_the_hole": 0.86, "correction_for_the_hole's_images_already_included_eV": 3.32}}, {"line": "F 1s", "atom": "F2", "which_is": "F in C4F6, bonded to C", "atoms_like_it_with_itself": 2, "bond_lengths_ang": {"C": [1.36]}, "height_over_the_clean_face's_outermost_heavy_atom_ang": 3.1, "binding_energy_eV": {"r²SCAN": 690.63, "HSE06": 690.53, "PBEsol": 690.78}, "shifts": [{"from": "free C4F6's F bonded to C (the mean of 2 such atoms, at 693.71 eV in r²SCAN)", "eV": {"r²SCAN": -3.08, "HSE06": -3.24, "PBEsol": -2.92}, "initial-state_part_in_r²SCAN_eV": -1.54, "final-state_part_in_r²SCAN_eV": -1.54}], "in_r²SCAN": {"bader_charge_without_and_with_the_hole_e": [-0.65, 0.06], "species'_gain_of_bader_electrons_with_the_hole": 0.45, "correction_for_the_hole's_images_already_included_eV": 3.61}}, {"line": "F 1s", "atom": "F3", "which_is": "F in C4F6, bonded to C", "atoms_like_it_with_itself": 4, "bond_lengths_ang": {"C": [1.37]}, "height_over_the_clean_face's_outermost_heavy_atom_ang": 1.9, "binding_energy_eV": {"r²SCAN": 691.16, "HSE06": 691.09, "PBEsol": 691.22}, "shifts": [{"from": "free C4F6's F bonded to C (the mean of 4 such atoms, at 694.78 eV in r²SCAN)", "eV": {"r²SCAN": -3.61, "HSE06": -3.74, "PBEsol": -3.54}, "initial-state_part_in_r²SCAN_eV": -1.9, "final-state_part_in_r²SCAN_eV": -1.71}], "in_r²SCAN": {"bader_charge_without_and_with_the_hole_e": [-0.67, 0.04], "species'_gain_of_bader_electrons_with_the_hole": 0.36, "range_of_the_like_atoms'_initial-state_shifts_from_this_one_eV": [0.0, 0.18], "correction_for_the_hole's_images_already_included_eV": 3.41}}, {"line": "C 1s", "atom": "C4", "which_is": "C in C4F6, bonded to F and 2 C, and to Ga of the surface", "atoms_like_it_with_itself": 2, "bond_lengths_ang": {"F": [1.36], "C": [1.55, 1.58], "surface Ga": [2.07]}, "height_over_the_clean_face's_outermost_heavy_atom_ang": 1.8, "binding_energy_eV": {"r²SCAN": 290.92, "HSE06": 290.96, "PBEsol": 291.09}, "shifts": [{"from": "free C4F6's C bonded to 2 C and F", "eV": {"r²SCAN": -3.24, "HSE06": -3.36, "PBEsol": -3.0}, "initial-state_part_in_r²SCAN_eV": -0.89, "final-state_part_in_r²SCAN_eV": -2.35}], "in_r²SCAN": {"bader_charge_without_and_with_the_hole_e": [0.36, -0.34], "species'_gain_of_bader_electrons_with_the_hole": 0.6, "correction_for_the_hole's_images_already_included_eV": 3.36}}, {"line": "Ga 2p3/2", "atom": "Ga5", "which_is": "surface Ga bonded to 3 N, and to C of the species", "atoms_like_it_with_itself": 2, "bond_lengths_ang": {"N": [1.92, 1.94, 2.08], "species C": [2.07]}, "height_over_the_clean_face's_outermost_heavy_atom_ang": 0.1, "binding_energy_eV": {"r²SCAN": 1121.84, "HSE06": 1121.85, "PBEsol": 1121.74}, "shifts": [{"from": "the substrate's own line", "eV": {"r²SCAN": 0.28, "HSE06": 0.34, "PBEsol": 0.25}, "initial-state_part_in_r²SCAN_eV": 0.27, "final-state_part_in_r²SCAN_eV": 0.01}], "in_r²SCAN": {"bader_charge_without_and_with_the_hole_e": [1.46, 1.7], "correction_for_the_hole's_images_already_included_eV": 3.17}}, {"line": "N 1s", "atom": "N6", "which_is": "surface N bonded to 3 Ga, and to C of the species", "atoms_like_it_with_itself": 2, "bond_lengths_ang": {"Ga": [1.92, 1.94, 2.08], "species C": [1.43]}, "height_over_the_clean_face's_outermost_heavy_atom_ang": 0.0, "binding_energy_eV": {"r²SCAN": 402.59, "HSE06": 402.6, "PBEsol": 402.82}, "shifts": [{"from": "the substrate's own line", "eV": {"r²SCAN": 0.8, "HSE06": 0.81, "PBEsol": 0.74}, "initial-state_part_in_r²SCAN_eV": 0.16, "final-state_part_in_r²SCAN_eV": 0.64}], "in_r²SCAN": {"bader_charge_without_and_with_the_hole_e": [-1.46, -1.28], "correction_for_the_hole's_images_already_included_eV": 3.17}}], "agreement_of_the_functionals": {"shifts_whose_sign_they_agree_on": 6, "shifts_whose_sign_they_disagree_on": 0, "their_mean_span": "0.19 eV, or 9% of the shifts' mean size"}, "clean_face's_top_atoms'_binding_energies_in_r²SCAN_eV": ["N bonded to 3 Ga, 0.0 Å deep: 400.98", "Ga bonded to 3 N, 0.3 Å deep: 1122.21", "Ga bonded to 4 N, 0.8 Å deep: 1121.22", "N bonded to 4 Ga, 0.9 Å deep: 402.21"], "structure": {"about": "In Å, with z along the outward normal. The atoms with lines are numbered, and the rest of the species and the slab's nearest atoms follow.", "cell_ang": [[10.845, 0.0, 0.0], [-4.937, 9.095, 0.0], [0.0, 0.0, 23.0]], "atoms": ["C1 0.00 0.00 0.00", "F2 1.12 -1.26 1.69", "F3 3.96 1.96 0.50", "C4 1.29 -0.73 0.44", "Ga5 3.71 -0.36 -1.31", "N6 2.79 1.50 -1.43", "C 2.76 1.50 0.00", "F 1.86 2.44 0.48", "C 2.68 0.03 0.45", "F 3.22 -0.12 1.69", "F -1.03 -0.76 0.50", "F -0.29 1.27 0.49", "N -0.01 -0.02 -1.43", "Ga 1.08 1.30 -2.30", "N 2.65 -1.58 -2.34", "Ga 3.93 2.83 -2.25", "N 5.39 -0.06 -2.22", "Ga 1.05 -1.80 -1.31", "N 5.60 3.01 -1.45", "N 3.10 7.54 -1.45", "Ga 4.16 8.84 -2.25", "Ga 1.18 4.46 -1.60", "Ga -1.61 2.94 -1.60", "Ga -1.37 5.82 -2.23", "N 4.17 2.24 -4.11", "Ga 1.41 7.34 -2.20", "N 0.31 6.03 -1.41", "N 1.39 0.73 -4.11", "N 0.17 2.99 -2.28", "N 2.96 4.51 -2.26", "Ga 2.33 -0.99 -4.13", "Ga 5.09 0.52 -4.12", "Ga 6.43 1.41 -1.62", "Ga 3.99 5.98 -1.62"]}, "run_times": ["the ground state of a slab in VASP, in PBEsol and then r²SCAN and then HSE06, with its answer to a field (106 atoms): 2,410 s on 16 vCPUs (Intel Xeon).", "a core hole of a slab in VASP, in PBEsol and then r²SCAN and then HSE06, 6 runs (106 atoms): 1,021 to 1,490 s each on 16 vCPUs (AMD EPYC)."]}